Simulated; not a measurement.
{"formula": "Ba2W3O10", "space_group": "C2/m", "property": "electric field gradients and quadrupole couplings", "method": {"name": "r²SCAN+U (U = 3 eV on W)", "program": "dft", "known_error": "In our tests on 74 crystals, none a known magnet or with a U, 83 quadrupole couplings lay typically 10% from the measured ones, but small ones can be far off, and in four salts with nearly degenerate d orbitals Fe's Mössbauer splittings were mostly 1.6 to 3 times too large."}, "notes": ["The gradients are for atoms at rest. Vzz is the tensor's principal value of largest size. A coupling is the size of eQVzz/h, for the isotope's tabulated quadrupole moment Q (Stone, IAEA, INDC(NDS)-0833, 2021). A site's number counts its element's sites in the structure's order.", "Spin–orbit coupling is left out, which can move the gradients at and beside W. In our tests it moved some heavy elements' by next to nothing, and Bi's in Bi₂Se₃ by over half.", "We haven't compared a gradient at W1, W2 and W3 with measurement, so the known error doesn't cover it.", "The remaining notes are on the crystal's structure and ground state.", "The gap in r²SCAN+U may be too narrow, but a U on Mo or W can also open a gap in a crystal that is really a metal.", "The magnetic orders were compared without spin–orbit coupling, which is strong on W, and can change which is lowest.", "r²SCAN+U can choose the wrong magnetic order, or give one to a crystal that really has none.", "A U can give moments to a compound with one d electron that really has none, as it does the metal SrVO₃, and VO₂, whose ions really pair."], "caution": "The crystal's structure or ground state is in some doubt; see the notes after the results.", "values": {"sites": {"Ba1": {"Vzz_1e21_V_per_m2": 3.82, "asymmetry": 0.39, "isotope": "137Ba", "quadrupole_coupling_size_MHz": 21.8, "highest_NQR_line_MHz": 11.2}, "Ba2": {"Vzz_1e21_V_per_m2": 2.97, "asymmetry": 0.35, "isotope": "137Ba", "quadrupole_coupling_size_MHz": 17.0, "highest_NQR_line_MHz": 8.65}, "W1": {"Vzz_1e21_V_per_m2": -20.6, "asymmetry": 0.72}, "W2": {"Vzz_1e21_V_per_m2": -20.4, "asymmetry": 0.28}, "W3": {"Vzz_1e21_V_per_m2": 24.7, "asymmetry": 0.55}, "O1": {"Vzz_1e21_V_per_m2": 6.29, "asymmetry": 0.08, "Vzz_axis": "towards a neighbouring W", "isotope": "17O", "quadrupole_coupling_size_MHz": 3.89, "highest_NQR_line_MHz": 1.17}, "O2": {"Vzz_1e21_V_per_m2": 1.37, "asymmetry": 0.41, "Vzz_axis": "at 44° to its shortest bond (to W)", "isotope": "17O", "quadrupole_coupling_size_MHz": 0.848, "highest_NQR_line_MHz": 0.247}, "O3": {"Vzz_1e21_V_per_m2": 2.74, "asymmetry": 0.64, "Vzz_axis": "along b", "isotope": "17O", "quadrupole_coupling_size_MHz": 1.7, "highest_NQR_line_MHz": 0.477}, "O4": {"Vzz_1e21_V_per_m2": -3.37, "asymmetry": 0.06, "Vzz_axis": "towards a neighbouring W", "isotope": "17O", "quadrupole_coupling_size_MHz": 2.09, "highest_NQR_line_MHz": 0.625}, "O5": {"Vzz_1e21_V_per_m2": 3.94, "asymmetry": 0.1, "Vzz_axis": "towards a neighbouring W", "isotope": "17O", "quadrupole_coupling_size_MHz": 2.44, "highest_NQR_line_MHz": 0.73}, "O6": {"Vzz_1e21_V_per_m2": -5.39, "asymmetry": 0.54, "Vzz_axis": "along a", "isotope": "17O", "quadrupole_coupling_size_MHz": 3.34, "highest_NQR_line_MHz": 0.952}, "O7": {"Vzz_1e21_V_per_m2": 2.34, "asymmetry": 0.17, "Vzz_axis": "at 27° to its shortest bond (to W)", "isotope": "17O", "quadrupole_coupling_size_MHz": 1.45, "highest_NQR_line_MHz": 0.432}, "O8": {"Vzz_1e21_V_per_m2": -2.01, "asymmetry": 0.36, "Vzz_axis": "at 34° to its shortest bond (to W)", "isotope": "17O", "quadrupole_coupling_size_MHz": 1.24, "highest_NQR_line_MHz": 0.364}}}, "structure": {"cell": {"a": 18.548, "b": 6.134, "c": 7.816, "beta": 113.06}, "sites": [["Ba", "4i", 0.1084, 0, 0.7188], ["Ba", "4i", 0.2092, 0, 0.3151], ["W", "4g", 0, 0.247, 0], ["W", "4i", 0.3153, 0, 0.9794], ["W", "4i", 0.4187, 0, 0.5289], ["O", "4e", 0.25, 0.25, 0], ["O", "4h", 0, 0.2979, 0.5], ["O", "4i", 0.0227, 0, 0.1751], ["O", "4i", 0.2703, 0, 0.7314], ["O", "4i", 0.3684, 0, 0.2528], ["O", "4i", 0.473, 0, 0.7996], ["O", "8j", 0.1039, 0.2701, 0.0191], ["O", "8j", 0.143, 0.2722, 0.4763]], "relaxed_in": "r²SCAN+U (U = 3 eV on W)", "starting_structure": "a calculated one from the Alexandria database"}, "ground_state": {"method": "r²SCAN+U", "program": "dft", "energy_above_hull_meV_per_atom": 41, "magnetic_order": "antiferromagnetic"}, "notes_on_the_results": {"notes": ["By Löwdin's projections, O1's p orbital along the axis of Vzz holds 1.57 electrons, and the two across it 1.72 each on average; O5's p orbital along the axis of Vzz holds 1.60 electrons, and the two across it 1.70 each on average; O6's p orbital along the axis of Vzz holds 1.74 electrons, and the two across it 1.63 each on average. These counts move charge from anions to cations, so they compare only between sites with like neighbours, and to about 0.03 electron. In our tests an imbalance of under 0.2 electron followed the gradient poorly.", "The gradients are those of the magnetic state, whose order, uneven filling of the orbitals or slight distortion can give a site a gradient or an asymmetry that the structure's symmetry forbids. Where it makes a site's atoms differ, the largest is given. Vzz runs from +2.24 to +2.34 at O7. An NQR line leaves out the hyperfine field of that order, which would split it.", "The remaining notes are on the crystal's structure and ground state.", "The electrons with a U may settle in several states, and this is the lowest that a search found in this cell.", "A U works against bonds between atoms of Mo or W, and favours moments in their place: in our tests with r²SCAN, it removed the pairs of MoO₂'s measured structure, and took the real La₂Mo₂O₇ from 9 to 67 meV per atom above the hull. Here such atoms have moments and lie near enough to bond, so those moments, the structure and any gap may be false, and the crystal may seem more stable than it is."]}, "run_times": {"this_property": ["r²SCAN+U single point with electric field gradients (30 atoms, 96 k-points, spin-polarised): 2.4 min on 16 vCPUs (AMD EPYC).", "r²SCAN+U single point (30 atoms, 96 k-points, spin-polarised): 3.1 min on 16 vCPUs (AMD EPYC).", "Together these used 88 vCPU-minutes."]}}